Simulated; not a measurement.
{"formula": "CrPSe3", "space_group": "Pnma", "property": "band gap", "method": {"name": "HSE06, without phonons or spin–orbit coupling", "program": "dft", "known_error": "In our tests on 44 magnetic insulators of 3d metals, HSE06 missed the measured gap, mostly an edge of absorption, by 0.7 eV on average, and was usually too wide."}, "notes": ["HSE06 can open a false gap in a magnetic chalcogenide, pnictide or intermetallic compound of V, Cr, Fe, Co or Ni that is really a metal, or make a real gap far too wide: in one of our tests three times the measured one.", "The remaining notes are on the crystal's structure and ground state.", "r²SCAN+rVV10 can choose the wrong magnetic order, or give one to a crystal that really has none."], "caution": "The crystal's structure or ground state is in some doubt; see the notes after the results.", "structure": {"cell": {"a": 9.393, "b": 3.582, "c": 13.28}, "sites": [["Cr", "4c", 0.1508, 0.25, 0.0432], ["P", "4c", 0.0636, 0.25, 0.6407], ["Se", "4c", 0.0039, 0.25, 0.8879], ["Se", "4c", 0.1696, 0.25, 0.4839], ["Se", "4c", 0.2941, 0.25, 0.2067]], "relaxed_in": "r²SCAN+rVV10", "starting_structure": "a guess, made by putting other elements into another crystal's structure, and relaxing or resizing it with learned potentials"}, "values": {"band_gap_eV": 0.69, "gap_type": "direct", "valence_top_at": "Γ", "conduction_bottom_at": "Γ", "least_direct_gap_eV": 0.69}, "ground_state": {"method": "r²SCAN+rVV10", "program": "dft", "energy_above_hull_meV_per_atom": 58, "band_gap_eV": 0.24, "magnetic_order": "ferromagnetic"}, "notes_on_the_results": {"notes": ["Both edges belong to the majority spin.", "The remaining notes are on the crystal's structure and ground state.", "Calculated moments can open a gap as narrow as this crystal's in one that is really a metal, as r²SCAN's do in TaSe₂, though a real gap may also be wider."]}, "run_times": {"this_property": ["HSE06 single point with band energies, 2 runs (20 atoms, 24 k-points, spin-polarised): 1.9 min (bands at 2 k-points) and 1.9 min (bands at 5 k-points) on 16 vCPUs (Intel Xeon).", "HSE06 single point with band energies (20 atoms, 24 k-points, bands at 2 k-points, spin-polarised): 49 s on 32 vCPUs (AMD EPYC).", "PBEsol+U single point, 6 runs (20 atoms, 6 k-points, spin-polarised): 13 to 24 s each on 4 vCPUs (Intel Xeon), summing to 2.0 min.", "PBEsol+U search for the lowest filling of the orbitals (20 atoms, 6 k-points, spin-polarised, light settings): 51 s on 4 vCPUs (Intel Xeon).", "Together these used 99 vCPU-minutes."]}}